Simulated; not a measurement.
{"formula": "LaCrWO6", "space_group": "P-31c", "property": "magnetic ordering temperature, exchange couplings and magnons", "method": {"name": "r²SCAN+U (U = 1 eV on Cr and 3 eV on W) fit to collinear orders' energies, with a classical Monte Carlo", "program": "The DFT code and UppASD 6.0.2", "known_error": "On oxides and fluorides with a U it was mostly too low, and came within a quarter of the measured ordering temperature for 7 of 9 in our first test but only 1 of 11 in a second, where it gave 0.1 to 2 times the measured one, and it was far too high for a ferromagnetic iodide."}, "notes": ["These values belong to the calculated collinear order, which may well not be the real one, and another order would have others.", "The couplings are from the energies of collinear orders, with the relaxed crystal held. 10 runs were made, in cells of up to 36 atoms. The k-meshes have 24 to 48 points.", "The model leaves out anisotropy, which can hold a collinear order against a small gain.", "The Curie–Weiss temperature is much rougher than an ordering temperature, and can have the wrong sign where couplings compete.", "A coupling's neighbours are the number of such pairs that an atom of its first site has, on average.", "With the same couplings, quantum spins S would have mean-field and Curie–Weiss temperatures (S + 1)/S times as large as these classical ones.", "With a U the couplings and magnons may still be too strong. Classical spins order too low, which can hide that in the temperature.", "The values leave out spin–orbit coupling.", "The remaining notes are on the crystal's structure and ground state.", "In our tests on oxides, the gap in r²SCAN with a U missed measured ones by 0.5 eV on average, and was about as often too wide as too narrow.", "With spin–orbit coupling a gap in r²SCAN+U is usually too narrow, so it needn't be nearer the real one than the gap without.", "r²SCAN+U can choose the wrong magnetic order, or give one to a crystal that really has none."], "caution": "Some of these results are doubtful; see the notes after them.", "values": {"curie_temperature_K": null, "mean_field_temperature_K": null, "curie_weiss_temperature_K": 16, "model_keeps_the_order": false, "magnon_bandwidth_meV": null, "mean_spins_with_what_they_induce_μB": {"Cr": 3.0}, "chief_couplings": [{"pair": "Cr–Cr", "distance_Å": 5.16, "neighbours": 6, "J_meV": 0.71}, {"pair": "Cr–Cr", "distance_Å": 5.97, "neighbours": 6, "J_meV": 0.0}, {"pair": "Cr–Cr", "distance_Å": 7.89, "neighbours": 6, "J_meV": 0.0}]}, "structure": {"cell": {"a": 5.161, "c": 10.346}, "sites": [["La", "2b", 0, 0, 0], ["Cr", "2c", "1/3", "2/3", 0.25], ["W", "2d", "2/3", "1/3", 0.25], ["O", "12i", 0.0091, 0.378, 0.6458]], "relaxed_in": "r²SCAN+U (U = 1 eV on Cr and 3 eV on W)", "starting_structure": "a calculated one from the Open Quantum Materials Database"}, "ground_state": {"method": "r²SCAN+U", "program": "dft", "energy_above_hull_meV_per_atom": 23, "magnetic_order": "ferromagnetic", "kind_of_order_is_decided_in_this_method": false}, "notes_on_the_results": {"notes": ["They are fitted to E = −Σ J e·e over pairs of unit vectors, so a positive J favours parallel spins. There are 3 couplings, out to 7.9 Å, which take in those of longer bonds. The fit misses the energies by 0.00 meV per spin, where those energies span 2.9 meV per spin.", "All of one atom's couplings add up to: Cr +4.24 meV.", "Cooled in UppASD, the model ends in another collinear order, 0.02 meV per spin below this order. That gain is 1.1% of the cooled state's energy. In that state the Cr–Cr pairs at 5.97 Å that are parallel in this order have a mean cosine of −1.00, and the Cr–Cr pairs at 7.89 Å that are parallel in this order have a mean cosine of −1.00.", "In a classical Monte Carlo (UppASD) the cooled state orders at 8.6 K, against 17 K in mean field. Since that state isn't the collinear order that was calculated, neither of its temperatures is given as a value. In one direction its order has next to no stiffness, since its layers or chains are hardly coupled or since couplings cancel, and a lone layer or chain of such spins never quite orders. So the Monte Carlo's figure is only an estimate: the temperature at which the order spreads across the finite sample that was simulated, or across one of its layers. Whether and where the real crystal orders would depend on its anisotropy and on quantum fluctuations, which are left out.", "The remaining notes are on the crystal's structure and ground state.", "The magnetic order is undecided, since the lowest states are too close to rank with confidence.", "The gap depends on the order: in r²SCAN+U and on the same k-points, another state, with opposed spins and no net moment, has a gap that is 0.09 eV wider."]}, "run_times": {"this_property": ["r²SCAN+U single point, 2 runs (18 atoms, 48 k-points, spin-polarised): 11 to 17 s each on 4 vCPUs (AMD EPYC).", "r²SCAN+U single point, 8 runs (36 atoms, spin-polarised): from 12 s to 30 s (both of those: 24 k-points) on 16 vCPUs, summing to 2.4 min.", "UppASD, classical Heisenberg Monte Carlo temperature scan with the model's ground state (2 spins and 18 couplings per cell, supercells of some thousands of spins): 40 s on 16 vCPUs (AMD EPYC).", "Together these used 51 vCPU-minutes."]}}